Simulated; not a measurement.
{"formula": "CsRbAsP2", "space_group": "Fmmm", "property": "band gap", "method": {"name": "HSE06, without phonons or spin–orbit coupling, but for the values that name the coupling", "program": "dft", "known_error": "In our tests on 150 semiconductors to which it gave 1 to 4 eV, HSE06 missed the measured gap by 0.3 eV on average, and was up to about 1 eV too narrow in ionic ones."}, "notes": ["Coordinates of k are in the reciprocal axes of the conventional cell."], "structure": {"cell": {"a": 9.679, "b": 9.931, "c": 13.972}, "sites": [["Cs", "8h", 0, 0.211, 0], ["Rb", "8f", 0.25, 0.25, 0.25], ["As", "8i", 0, 0, 0.3376], ["P", "16n", 0.2005, 0, 0.4233]], "relaxed_in": "r²SCAN+rVV10", "starting_structure": "a calculated one from the Open Quantum Materials Database"}, "values": {"band_gap_eV": 1.21, "gap_type": "indirect, but nearly direct", "valence_top_at": "zone-boundary point k = (0, 1, 0)", "conduction_bottom_at": "zone-boundary point k = (1, 0, 0)", "least_direct_gap_eV": 1.24, "least_direct_gap_at": "zone-boundary point k = (0, 1, 0)", "band_gap_with_spin_orbit_eV": 1.21}, "ground_state": {"method": "r²SCAN+rVV10", "program": "dft", "energy_above_hull_meV_per_atom": 8, "band_gap_eV": 0.86, "magnetic_order": "none"}, "notes_on_the_results": {"notes": ["Spin–orbit coupling doesn't change the gap in r²SCAN on this structure, and so is taken not to change HSE06's."]}, "run_times": {"this_property": ["HSE06 single point with band energies (10 atoms, 4×4×4 k-mesh, bands at 1 k-point): 23 s on 16 vCPUs (Intel Xeon).", "r²SCAN single point, 2 runs (10 atoms): 4 s (32 k-points) and 8 s (128 k-points) on 4 vCPUs (AMD EPYC).", "r²SCAN single point with band energies (10 atoms, 75 k-points, bands at 88 k-points): 15 s on 16 vCPUs (Intel Xeon).", "r²SCAN single point with band energies (10 atoms, 75 k-points, bands at 4 k-points): 7 s on 4 vCPUs (AMD EPYC).", "r²SCAN+SOC single point with band energies (10 atoms, 4×4×4 k-mesh, with a search for the band edges over many further k-points): 20 s on 16 vCPUs (Intel Xeon).", "Together these used 17 vCPU-minutes.", "Of these, the runs added for a study of the band edges with spin–orbit coupling (methods run: r²SCAN, r²SCAN+SOC) used 11 vCPU-minutes.", "A calculation may also rest on runs that weren't added for it."]}}